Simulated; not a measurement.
{"formula": "C13H9N7O8S2Zn", "space_group": "C2/c", "property": "orbital make-up of the electronic states", "method": {"name": "r²SCAN+rVV10, with Löwdin's projections of the states", "program": "our DFT code", "known_error": "In our tests on 61 crystals, our DFT code and VASP agreed within 0.05 eV on a centre and 1 point on a share nine times in ten, but another choice of orbitals often changes a share by 10 to 60% of itself, and typically moves a centre by 0.1 eV, or by 0.3 for an early metal's d and 0.7 for a metal's p."}, "notes": ["Our DFT code projects the states on free atoms' orbitals, made orthogonal by Löwdin's method, and our own script averages over energy, so counts and shares are approximate.", "A shell's centre is the mean energy of the middle 80% of its filled states, over all its element's atoms, and its marks are the means around their 10% and 90% points. Its count includes its share of the bonds, so a formally empty shell has one too.", "In our tests against measurement (in arXiv:1505.05245 and arXiv:2007.11150), r²SCAN put the d states of Zn and Cd 1.6 to 3.2 eV too high.", "Energies are from the valence-band top, and states are counted down to −12 eV, or −17 for Zn 3d. A shell may have gaps between its marks, so its centre is a mean and needn't be a level. Weight in a distant band can pull a mark far out, and the centre too.", "The shares of the highest filled and the lowest empty state are means over any states that are degenerate with them. Those within 0.3 eV can differ, since a flatter band nearby can outweigh that state.", "The rest of the states lies in shells that aren't named, such as most elements' outer s, or in no orbital, as between the atoms. Most metals' empty p shells aren't projected on, so their neighbours' counts and shares take in part of that weight.", "The remaining notes are on the crystal's structure and ground state.", "In a crystal of molecules, the gap in r²SCAN+rVV10 was typically 35 to 45% narrower than by G₀W₀ in our tests."], "caution": "Some of these results are doubtful; see the notes after them.", "structure": {"cell": {"a": 17.991, "b": 13.035, "c": 7.54, "beta": 103.02}, "sites": [["Zn", "4e", 0, 0.2142, 0.25], ["C", "4e", 0, 0.5784, 0.25], ["C", "8f", 0.0575, 0.4185, 0.3575], ["C", "8f", 0.0602, 0.475, 0.8584], ["C", "8f", 0.1156, 0.3526, 0.478], ["C", "8f", 0.1523, 0.1872, 0.556], ["C", "8f", 0.203, 0.0309, 0.6553], ["C", "8f", 0.2487, 0.408, 0.2286], ["O", "8f", 0.0391, 0.104, 0.1059], ["O", "8f", 0.0727, 0.2433, 0.9853], ["O", "8f", 0.0844, 0.0951, 0.8628], ["O", "8f", 0.1687, 0.3912, 0.5911], ["N", "4e", 0, 0.3687, 0.25], ["N", "8f", 0.066, 0.1485, 0.9806], ["N", "8f", 0.1029, 0.2504, 0.4512], ["N", "8f", 0.1484, 0.085, 0.5358], ["H", "4e", 0, 0.6613, 0.25], ["H", "8f", 0.1074, 0.4344, 0.9426], ["H", "8f", 0.1061, 0.0477, 0.4452], ["H", "8f", 0.2037, 0.0517, 0.1479], ["H", "8f", 0.2014, 0.4338, 0.1241], ["S", "8f", 0.229, 0.2198, 0.7316]], "relaxed_in": "r²SCAN+rVV10", "starting_structure": "a measured one from the Crystallography Open Database"}, "values": {"filled_shells": {"Zn 3d": {"electrons_per_atom": 10.0, "centre_eV": -4.81, "lower_mark_eV": -5.8, "upper_mark_eV": -3.0}, "C 2p": {"electrons_per_atom": 2.5, "centre_eV": -5.31, "lower_mark_eV": -9.5, "upper_mark_eV": -1.4}, "O 2p": {"electrons_per_atom": 4.5, "centre_eV": -3.54, "lower_mark_eV": -8.5, "upper_mark_eV": -0.8}, "N 2p": {"electrons_per_atom": 3.1, "centre_eV": -5.92, "lower_mark_eV": -10.1, "upper_mark_eV": -1.4}, "H 1s": {"electrons_per_atom": 0.6, "centre_eV": -6.83, "lower_mark_eV": -10.4, "upper_mark_eV": -4.1}, "S 3p": {"electrons_per_atom": 3.7, "centre_eV": -3.64, "lower_mark_eV": -7.8, "upper_mark_eV": -1.2}}, "shares_within_0.3_eV_of_the_valence_band_top_percent": {"C 2p": 50, "N 2p": 26, "S 3p": 13, "O 2p": 10, "the rest": 1}, "shares_within_0.3_eV_of_the_conduction_band_bottom_percent": {"C 2p": 63, "N 2p": 19, "O 2p": 10, "S 3p": 4, "the rest": 3}, "shares_of_the_highest_filled_state_percent": {"C 2p": 51, "N 2p": 22, "S 3p": 16, "O 2p": 8, "Zn 3d": 1, "the rest": 1}, "shares_of_the_lowest_empty_state_percent": {"C 2p": 51, "N 2p": 28, "O 2p": 14, "S 3p": 4, "the rest": 3}}, "ground_state": {"method": "r²SCAN+rVV10", "program": "our DFT code", "energy_above_hull_meV_per_atom": 390, "magnetic_order": "none"}, "notes_on_the_results": {"notes": ["What a shell has below the lowest energy that is counted, as in the 2s bands of N, O and F, is left out, so its count can be short. That limit may run through a band here, so the marks and centres of N 2p and H 1s may depend on it."]}, "run_times": {"this_property": ["Our DFT code, r²SCAN+rVV10 single point with density of states (80 atoms, 36 k-points, 288-point k-mesh for the density of states): 5.4 min on 16 vCPUs (Intel Xeon)."]}}